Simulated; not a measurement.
{"formula": "BAs", "space_group": "F-43m", "property": "relaxed structure and ground state", "method": {"name": "r²SCANh", "program": "dft", "in_general": "The crystal is relaxed with density functional theory in a plane-wave PAW code, using r²SCANh, a hybrid of r²SCAN with a tenth of exact exchange, with spin. DFT starts from a learned potential's guess (PET-MAD or PET-OMat) where that lies near the starting structure, and from the starting structure too where the guess goes far. A few collinear magnetic orders are tried wherever a moment survives, and the relaxation keeps the starting symmetry unless such an order lowers it. All this is at 0 K, for perfectly ordered crystals, without zero-point energy, spin–orbit coupling, a Hubbard U or long-range dispersion forces. Here r²SCAN relaxes each crystal first and searches its magnetic orders. r²SCANh then relaxes it again on a coarser k-mesh, and its energy is corrected to the usual mesh by the change that r²SCAN shows between the two. That leaves an error of about 2 meV per atom in an insulator, and up to 20 in a metal. Where both functionals give a crystal no moments and a gap of over 0.15 eV, and r²SCAN shows that the coarser mesh displaces its structure, that is corrected in the same way."}, "values": {"volume_Å3_per_atom": 13.6, "density_g_per_cm3": 5.23, "formation_energy_eV_per_atom": -0.12, "band_gap_eV": 1.84, "least_direct_gap_eV": 3.99, "magnetic_order": "none"}, "structure": {"cell": {"a": 4.774}, "sites": [["B", "4a", 0, 0, 0], ["As", "4c", 0.25, 0.25, 0.25]], "relaxed_in": "r²SCANh", "starting_structure": "a measured one from the Crystallography Open Database", "before_relaxation": {"space_group": "F-43m", "cell": {"a": 4.777}, "sites": [["B", "4a", 0, 0, 0], ["As", "4c", 0.25, 0.25, 0.25]]}}, "measured": ["Measured at an unlisted temperature: a = 4.777 Å (Wyckoff, Crystal Structures, volume 1, 1963; COD 9008833). The relaxed volume is 0.2% smaller."], "notes_on_the_results": {"notes": ["Relaxed BAs: space group F-43m, 2 atoms in the primitive cell, 13.60 Å³ per atom, 5.23 g/cm³", "Neighbours: B has 4 As at 2.07 Å. As has 4 B at 2.07 Å.", "Formation energy: −0.120 eV per atom, from α-rhombohedral B (space group R-3m) and grey As (space group R-3m).", "Magnetism: no moments.", "r²SCAN had relaxed the crystal to 13.69 Å³ per atom.", "Band gap (r²SCANh): 1.84 eV, indirect, from Γ to a point near k = (0.78, 0, 0). The least direct gap is 3.99 eV, at Γ. On this structure r²SCAN's gap is 1.37 eV, and its least direct gap is 3.44 eV. Here k is in the reciprocal axes of the conventional cell."]}, "run_times": {"this_calculation": ["r²SCAN single point, 4 runs (2 atoms): from 1 s (11×11×11 k-mesh) to 2 s (7×7×7 k-mesh, spin-polarised) on 4 vCPUs (Intel Xeon), summing to 5 s.", "r²SCAN relaxation (2 atoms, 7×7×7 k-mesh, 3 steps): 2 s on 4 vCPUs (Intel Xeon).", "r²SCANh relaxation (2 atoms, 6×6×6 k-mesh, 4 steps): 8 s on 16 vCPUs (Intel Xeon).", "r²SCAN single point with band energies, 2 runs (2 atoms, 7×7×7 k-mesh): 1 s (bands at 73 k-points) and 1 s (bands at 8 k-points) on 4 vCPUs (Intel Xeon).", "r²SCANh single point with band energies (2 atoms, 8×8×8 k-mesh, bands at 2 k-points): 5 s on 16 vCPUs (Intel Xeon).", "Together these used 4.1 vCPU-minutes."]}}